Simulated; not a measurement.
{"formula": "Si3N4", "space_group": "Fd-3m", "property": "the gap and the moments in a hybrid functional", "method": {"name": "a hybrid functional, starting from the crystal as relaxed in r²SCAN", "program": "dft", "settings": {"hybrid": "B3LYP"}, "run_in": "B3LYP", "as_run": ["The DFT code calculated the crystal as relaxed in r²SCAN, with no atom moved, in B3LYP, which has 20% exact exchange at every range, with parameters fitted to molecules."], "in_general": "Bands and any moments are made self-consistent in the hybrid from the ground state's magnetic order, with atoms held and without spin–orbit coupling. The less a crystal screens, the more exact exchange it needs. In our tests against 125 nonmagnetic solids' measured gaps, HSE06 was mostly nearer where PBE0 gave under 5 eV, which averaged 0.5 too wide. PBE0 was nearer above. Beyond 6.5 eV both fell short. The DFT code gives the levels and the moments, and our own scripts find the band edges among them."}, "notes": ["The DFT code calculated the crystal as relaxed in r²SCAN, with no atom moved, in B3LYP, which has 20% exact exchange at every range, with parameters fitted to molecules."], "values": {"band_gap_by_B3LYP_in_eV": 5.32}, "structure": {"origin_choice": 2, "cell": {"a": 7.73}, "sites": [["Si", "8a", 0.125, 0.125, 0.125], ["Si", "16d", 0.5, 0.5, 0.5], ["N", "32e", 0.2574, 0.2574, 0.2574]], "relaxed_in": "r²SCAN", "starting_structure": "a calculated one from the Open Quantum Materials Database"}, "notes_on_the_results": {"notes": ["Band gap (B3LYP): 5.32 eV, indirect, from a point near k = (0.29, 0.29, 0) to Γ. The least direct gap is 5.36 eV, at Γ. r²SCAN's own gap is 4.03 eV, and its least direct gap is 4.05 eV. Here k is in the reciprocal axes of the conventional cell."]}, "run_times": {"this_calculation": ["B3LYP single point with band energies (14 atoms, 4×4×4 k-mesh, bands at 1 k-point): 15 s on 16 vCPUs (AMD EPYC)."]}}